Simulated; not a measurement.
{"formula": "C24H12Cl4N4O2S8", "space_group": "P-1", "property": "band gap", "method": {"name": "HSE06, without phonons or spin–orbit coupling", "program": "dft", "known_error": "In our tests HSE06 closed several narrow gaps, of up to 0.3 eV, and an optical one of 0.75 eV. A zero can also be false where the real crystal has a lower symmetry."}, "notes": ["The calculation keeps the crystal's symmetry, so it could miss a gap that needs orbitals or charges to order, or atoms to pair."], "structure": {"cell": {"a": 3.66, "b": 12.116, "c": 15.585, "alpha": 94.49, "beta": 95.04, "gamma": 98.54}, "sites": [["C", "2i", 0.0239, 0.1149, 0.2844], ["C", "2i", 0.0905, 0.0374, 0.6549], ["C", "2i", 0.1364, 0.1909, 0.222], ["C", "2i", 0.1569, 0.9521, 0.5974], ["C", "2i", 0.1857, 0.3043, 0.23], ["C", "2i", 0.3069, 0.6978, 0.1478], ["C", "2i", 0.3335, 0.5752, 0.5573], ["C", "2i", 0.3508, 0.2508, 0.0779], ["C", "2i", 0.3646, 0.8102, 0.1542], ["C", "2i", 0.4015, 0.466, 0.5796], ["C", "2i", 0.4493, 0.6057, 0.475], ["C", "2i", 0.4683, 0.2508, 0.9966], ["H", "2i", 0.1198, 0.7764, 0.6132], ["H", "2i", 0.1321, 0.355, 0.2867], ["H", "2i", 0.1193, 0.126, 0.6471], ["H", "2i", 0.2088, 0.6475, 0.198], ["H", "2i", 0.2493, 0.9517, 0.5337], ["H", "2i", 0.3127, 0.8658, 0.2083], ["O", "2i", 0.1802, 0.6379, 0.606], ["N", "2i", 0.0212, 0.0049, 0.2715], ["N", "2i", 0.083, 0.8558, 0.6367], ["S", "2i", 0.2175, 0.1262, 0.1229], ["S", "2i", 0.3274, 0.3719, 0.1431], ["S", "2i", 0.3894, 0.6281, 0.0519], ["S", "2i", 0.4834, 0.1264, 0.9343], ["Cl", "2i", 0.2919, 0.4316, 0.6804], ["Cl", "2i", 0.3929, 0.7381, 0.4496]], "relaxed_in": "r²SCAN+rVV10", "starting_structure": "a measured one from the Crystallography Open Database"}, "values": {"band_gap_eV": 0.0}, "ground_state": {"method": "r²SCAN+rVV10", "program": "dft", "energy_above_hull_meV_per_atom": 344, "band_gap_eV": 0.0, "magnetic_order": "none"}, "notes_on_the_results": {"notes": ["The remaining notes are on the crystal's structure and ground state.", "Its volume ends 5% smaller than in the measured structure from which it began. The calculation leaves out thermal and zero-point expansion.", "The ground state's Fermi level lies about 0.6 eV below a gap of about 1.1 eV, with 2 holes between them for every 54 atoms."]}, "run_times": {"this_property": ["HSE06 single point with band energies (54 atoms, 12 k-points, bands at 6 k-points): 56 s on 32 vCPUs (Intel Xeon)."]}}